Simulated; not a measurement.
{"formula": "Ba2Sr6Pt", "space_group": "Fm-3m", "property": "magnetic moments under pressure", "method": {"name": "r²SCAN, from cells of slightly less and more volume with the shape and atoms relaxed, at 0 K", "program": "dft", "known_error": "In our tests of r²SCAN on three strongly magnetic metals, the net moment's fall with pressure was within 12% of the measured one in two of them, but three times too small in YFe₂, and in 29 crystals whose d ln m/d ln V was 1 or more, another meta-GGA found no magnetic order in half, and typically differed by a factor of two in the rest."}, "notes": ["The values leave out spin–orbit coupling."], "caution": "Some of these results are doubtful; see the notes after them.", "structure": {"cell": {"a": 12.369}, "sites": [["Ba", "8c", 0.25, 0.25, 0.25], ["Sr", "24e", 0.2421, 0, 0], ["Pt", "4a", 0, 0, 0]], "relaxed_in": "r²SCAN", "starting_structure": "a calculated one from the Alexandria database"}, "values": {"log_moment_slope_with_log_volume": null, "hydrostatic_bulk_modulus_GPa": 12.5}, "ground_state": {"method": "r²SCAN", "program": "dft", "energy_above_hull_meV_per_atom": 5, "magnetic_order": "ferromagnetic"}, "notes_on_the_results": {"notes": ["With 2% less and more volume (steps of 0.02 in ln V), and the shape and atoms relaxed, in the same magnetic order, the pressure changes by +0.26 and −0.24 GPa, which is a bulk modulus of 12.5 GPa.", "The integral of the spin density's size, which is 0.11 μB per atom, changes by −2.13% when squeezed and by +3.82% when stretched. Those make no single slope, as where the spin state changes. The squeezed side alone gives a d ln m/d ln V of 1.07 and the stretched side 1.91, and neither counts as a result.", "The remaining notes are on the crystal's structure and ground state.", "DFT often gives a metal weak moments that the real one lacks, so this one's may not be real."]}, "run_times": {"this_property": ["r²SCAN relaxation in a fixed cell, 3 runs (9 atoms, 6×6×6 k-mesh, spin-polarised): from 26 s (2 steps) to 40 s (3 steps) on 16 vCPUs (AMD EPYC), summing to 99 s."]}}